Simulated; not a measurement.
{"formula": "Hf7ZrO16", "space_group": "P1", "property": "surface energy and band edges", "of": {"face": "(0 1 -1)", "terminations": ["half a plane of O, with 2 O at 0.83 Å, O at 1.19 Å, Hf at 1.62 Å, Hf at 1.72 Å, Hf at 1.81 Å and ZrO at 1.90 Å beneath it as cut", "half a plane of O, with O at 0.26 Å, O at 0.39 Å, O at 0.51 Å and HfO at 1.05 Å beneath it as cut"]}, "method": {"name": "r²SCAN on a slab", "program": "dft"}, "notes": ["The cut leaves half of one plane on each side, and a face that ends in a whole plane can have very different values.", "The cut breaks 15.4 Hf–O (2.12 to 2.25 Å) and 1.1 Zr–O (2.04 Å) bonds per nm², for the two new faces together.", "The slab's two sides differ, so its energy and stress are their means, and any pair of numbers is in the order of the terminations.", "The slab is bare and stoichiometric. A learned potential (PET-OMat) chose its cut.", "The values leave out spin–orbit coupling.", "The remaining notes are on the crystal's structure and ground state.", "The gap in r²SCAN is typically 20 to 30% too narrow, by our tests."], "caution": "Some of these results are doubtful; see the notes after them.", "structure": {"cell": {"a": 7.137, "b": 7.146, "c": 7.276, "alpha": 119.25, "beta": 119.16, "gamma": 90.33}, "sites": [["Hf", "1a", 0, 0, 0], ["Hf", "1a", 0.0167, 0.0165, 0.4999], ["Hf", "1a", 0.0326, 0.5323, 0.5653], ["Hf", "1a", 0.0493, 0.5493, 0.065], ["Hf", "1a", 0.4997, 0.4991, 0.0001], ["Hf", "1a", 0.5324, 0.0313, 0.5646], ["Hf", "1a", 0.5497, 0.0486, 0.0646], ["Zr", "1a", 0.5174, 0.5161, 0.5013], ["O", "1a", 0.0004, 0.8604, 0.6645], ["O", "1a", 0.1216, 0.3709, 0.7642], ["O", "1a", 0.1782, 0.928, 0.3012], ["O", "1a", 0.1861, 0.5481, 0.398], ["O", "1a", 0.3207, 0.1787, 0.1639], ["O", "1a", 0.3693, 0.7268, 0.8975], ["O", "1a", 0.389, 0.1384, 0.8005], ["O", "1a", 0.4096, 0.6602, 0.2634], ["O", "1a", 0.5011, 0.359, 0.6654], ["O", "1a", 0.6224, 0.8726, 0.7653], ["O", "1a", 0.6784, 0.4272, 0.2992], ["O", "1a", 0.6877, 0.0481, 0.3991], ["O", "1a", 0.8202, 0.6811, 0.1643], ["O", "1a", 0.8688, 0.2279, 0.8988], ["O", "1a", 0.8918, 0.6402, 0.802], ["O", "1a", 0.9104, 0.1598, 0.2646]], "relaxed_in": "r²SCAN", "starting_structure": "an ordered model of a disordered alloy, made by putting other elements into a structure from the Materials Project or the Crystallography Open Database and relaxing it with the learned potential PET-OMat", "slab": {"atoms": 144, "thickness_A": 17.7, "surface_cell": {"a": 7.28, "b": 12.46, "gamma": 91.4}}}, "values": {"mean_surface_energy_J_per_m2": null, "ionisation_energy_eV": null, "electron_affinity_eV": null}, "ground_state": {"method": "r²SCAN", "program": "dft", "energy_above_hull_meV_per_atom": 20, "magnetic_order": "none"}, "notes_on_the_results": {"notes": ["As cut, the slab has an electric field inside, from a polar cut or from charge that passes between its sides, and it wasn't relaxed. Another termination of this face needn't have one. Such a field tilts a slab's levels, and makes its energy depend on its thickness. So its figures are unreliable, and none is given as a value."], "on_the_method": {"known_error": "None applies, since it gives no value."}}, "run_times": {"this_property": ["The learned potential PET-OMat, first guess at the structure, which DFT may not use (24 atoms): 11 s on 4 vCPUs (Intel Xeon).", "The learned potential PET-OMat, screening and relaxations of candidate slabs, 6 runs (at most 128 atoms): from 76 s (1 face) to 4.9 min (13 faces) on 16 vCPUs, summing to 19 min.", "r²SCAN single point, 49 runs: from 21 s (96 atoms, 2 k-points, cell with vacuum) to 22 min (144 atoms, 40 k-points, cell with vacuum) on 16 vCPUs (AMD EPYC), summing to 3.9 h.", "r²SCAN single point, 8 runs: from 21 s to 46 s (both of those: 24 atoms, 45 k-points) on 4 vCPUs (AMD EPYC), summing to 4.4 min.", "r²SCAN relaxation in a fixed cell, 8 runs (cell with vacuum): from 30 s (48 atoms, 9 k-points, 5 steps) to 6.1 min (144 atoms, 6 k-points, 8 steps) on 16 vCPUs (AMD EPYC), summing to 16 min.", "r²SCAN single point with band energies, 4 runs (cell with vacuum): from 83 s (72 atoms, 9 k-points, bands at 20 k-points) to 6.4 min (144 atoms, 6 k-points, bands at 17 k-points) on 16 vCPUs (AMD EPYC), summing to 14 min.", "r²SCAN single point with band energies (24 atoms, 3×3×3 k-mesh, bands at 1 k-point): 26 s on 4 vCPUs (AMD EPYC).", "HSE06 single point with band energies (24 atoms, 3×3×3 k-mesh, bands at 3 k-points): 58 s on 16 vCPUs (AMD EPYC).", "HSE06 single point, 3 runs (cell with vacuum): from 12 min (48 atoms, 4 k-points) to 97 min (96 atoms, 2 k-points) on 16 vCPUs (AMD EPYC), summing to 2.0 h.", "HSE06 single point, unfinished (72 atoms, 4 k-points, cell with vacuum): 5.0 h on 16 vCPUs (AMD EPYC).", "Together these used 190 vCPU-hours.", "These runs were for 15 cuts of its faces together."]}}